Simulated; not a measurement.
{"formula": "Cd2GeAs4", "space_group": "Pnma", "property": "surface energy and band edges", "of": {"face": "(1 0 1)", "termination": "2 Cd, with As at 0.13 Å beneath it as cut"}, "method": {"name": "r²SCAN on a slab, with HSE06 for the band edges that are marked so", "program": "dft", "known_error": "In our tests on ten faces, ionisation energies were on average 0.4 eV off in HSE06 and 0.8 in r²SCAN, and up to 1.1 and 1.7 too low (MgO), and seven faces' affinities 0.3 and 0.4 eV off on average, and up to 0.9 and 1.2; the surface energy is untested."}, "notes": ["The cut breaks 10.9 Cd–As (2.70 to 2.74 Å) bonds per nm², for the two new faces together.", "The slab is bare and stoichiometric. A learned potential (PET-OMat) chose its cut and starting positions, from which r²SCAN relaxed it, with its middle held. A reconstruction may have been missed."], "caution": "Some of these results are doubtful; see the notes after them.", "structure": {"cell": {"a": 7.292, "b": 7.466, "c": 12.738}, "sites": [["Cd", "8d", 0.0948, 0.021, 0.1298], ["Ge", "4c", 0.4184, 0.25, 0.9184], ["As", "4c", 0.0942, 0.25, 0.9622], ["As", "4c", 0.1103, 0.25, 0.4219], ["As", "8d", 0.0439, 0.5108, 0.6749]], "relaxed_in": "r²SCAN", "starting_structure": "a measured one from the Crystallography Open Database", "slab": {"atoms": 84, "thickness_A": 19.0, "surface_cell": {"a": 7.47, "b": 14.68, "gamma": 90.0}}}, "values": {"surface_energy_J_per_m2": 0.5, "ionisation_energy_eV": 4.46, "electron_affinity_eV": 4.07, "ionisation_energy_hse06_eV": 4.57, "electron_affinity_hse06_eV": 3.91, "gap_at_face_eV": 0.39, "tensile_surface_stress_averaged_over_directions_N_per_m": 0.4, "outer_atoms_move_out_from_slab_middle_A": {"Cd": -1.04}}, "ground_state": {"method": "r²SCAN", "program": "dft", "energy_above_hull_meV_per_atom": 2, "magnetic_order": "none"}, "notes_on_the_results": {"notes": ["Relaxing moves Cd atoms by up to 1.2 Å, so the values are of a face that has rearranged, and may no longer end as it was cut.", "The remaining notes are on the crystal's structure and ground state.", "In r²SCAN, a gap as narrow as this crystal's is often half the real one, or less."]}, "run_times": {"this_property": ["The learned potential PET-OMat, first guess at the structure, which DFT may not use (28 atoms): 9 s on 4 vCPUs (Intel Xeon).", "The learned potential PET-OMat, screening and relaxations of candidate slabs, 3 runs (at most 128 atoms): from 2.0 min (1 face) to 9.5 min (12 faces) on 16 vCPUs (AMD EPYC), summing to 15 min.", "r²SCAN relaxation in a fixed cell, 7 runs (cell with vacuum): from 31 s (28 atoms, 12 k-points, 6 steps) to 6.5 min (84 atoms, 15 k-points, 8 steps) on 16 vCPUs (AMD EPYC), summing to 16 min.", "r²SCAN single point, 2 runs (28 atoms, cell with vacuum): 38 s (9 k-points) and 62 s (16 k-points) on 4 vCPUs (AMD EPYC).", "r²SCAN single point, 10 runs: from 18 s (28 atoms, 48 k-points) to 5.3 min (84 atoms, 40 k-points, cell with vacuum) on 16 vCPUs (AMD EPYC), summing to 14 min.", "r²SCAN single point with band energies, 3 runs (cell with vacuum): from 2.9 min (56 atoms, 16 k-points, bands at 16 k-points) to 7.0 min (84 atoms, 40 k-points, bands at 14 k-points) on 16 vCPUs (AMD EPYC), summing to 14 min.", "r²SCAN single point with band energies, 2 runs (28 atoms, bands at 1 k-point): 40 s (24 k-points) and 48 s (32 k-points) on 4 vCPUs (AMD EPYC).", "HSE06 single point with band energies (28 atoms, 24 k-points, bands at 4 k-points): 82 s on 32 vCPUs (AMD EPYC).", "HSE06 single point (28 atoms, 9 k-points, cell with vacuum): 11 min on 16 vCPUs (AMD EPYC).", "HSE06 single point, 2 runs (56 atoms, 6 k-points, cell with vacuum): 52 to 71 min each on 32 vCPUs.", "Together these used 86 vCPU-hours.", "These runs were for 3 cuts of its faces together."]}}